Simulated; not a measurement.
{"formula": "CsRbNaBP2", "space_group": "C2/m", "property": "refractive index and optical absorption", "method": {"name": "r²SCAN+rVV10 by independent particles, moved to HSE06's gap, without excitons, local fields, phonons or spin–orbit coupling", "program": "dft", "known_error": "In our tests on 54 crystals with direct gaps over 1.2 eV, it missed the refractive index measured below the gap by 3% on average, while Abbe numbers were about a quarter too high, and absorption near the edge was often only half the measured."}, "notes": ["Local fields, which are strong in a molecule or a molecular ion, would lower the index most along its bonds, and can halve the birefringence.", "The onsets share the error of HSE06's gap. In our tests on 150 semiconductors to which it gave 1 to 4 eV, HSE06 missed the measured gap by 0.3 eV on average, and was up to about 1 eV too narrow in ionic ones.", "Coordinates of k are in the reciprocal axes of the conventional cell.", "The remaining notes are on the crystal's structure and ground state.", "The gap in r²SCAN+rVV10 is typically 20 to 30% too narrow, by our tests."], "structure": {"cell": {"a": 12.699, "b": 5.161, "c": 12.533, "beta": 118.58}, "sites": [["Cs", "4i", 0.3102, 0, 0.4065], ["Rb", "4i", 0.4983, 0, 0.8286], ["Na", "4i", 0.2162, 0, 0.8748], ["B", "2a", 0, 0, 0], ["B", "2c", 0, 0, 0.5], ["P", "4i", -0.0011, 0, 0.3582], ["P", "4i", 0.1591, 0, 0.0765]], "relaxed_in": "r²SCAN+rVV10", "starting_structure": "a calculated one from the Open Quantum Materials Database"}, "values": {"refractive_index_at_long_wavelengths": 2.19, "electronic_permittivity": 4.79, "refractive_index_at_589_nm": 2.44, "refractive_index_at_589_nm_by_polarisation": {"along b": 2.08, "at 9° from c": 2.57, "nearly perpendicular to the bc plane": 2.64}, "birefringence_at_long_wavelengths": 0.341, "birefringence_at_589_nm": 0.558, "abbe_number": null, "onset_of_direct_absorption_at_1_per_μm_eV": 2.73, "onset_above_band_gap_eV": 0.29, "onset_of_direct_absorption_at_10_per_μm_eV": 2.89, "direct_absorption_at_589_nm_per_μm": 0, "efficiency_of_an_ideal_solar_cell_0.5_μm_thick_by_direct_absorption_percent": 7.6}, "ground_state": {"method": "r²SCAN+rVV10", "program": "dft", "energy_above_hull_meV_per_atom": 6, "magnetic_order": "none"}, "notes_on_the_results": {"notes": ["Every transition is moved up by 0.43 eV, which makes the least direct gap 2.65 eV, as in HSE06. The band gap in HSE06 is 2.44 eV, and without phonons nothing is absorbed between the two.", "The transition across r²SCAN+rVV10's least direct gap, at a point near k = (0.29, 0, −0.37), is weak: its Kane energy 2|p|²/m is 0.05 eV, as a mean over polarisations. The first transition at that point whose mean Kane energy is 1 eV or more lies 1.50 eV higher.", "Some polarisation reaches 1 per μm at 2.71 eV, and at 2.82 eV all of them do, a spread of 0.11 eV. The first polarisation lies nearly perpendicular to the ab plane and the last at 6° from a, 90° apart.", "Up to 10 eV, the mean ε₂, smoothed by 0.1 eV, has peaks of 7.1 at 3.2 eV, 5.7 at 3.9 eV, 4.6 at 5.3 eV and 4.1 at 7.1 eV.", "The mean index rises by 0.3282 from 656 to 486 nm, for an Abbe number of 4.4, which doesn't count, since the crystal absorbs at or near those wavelengths.", "Sunlight (AM1.5G) offers 7.0 mA/cm² above the band gap of 2.44 eV, of which a film 500 nm thick on a mirror, with no reflection at its front, absorbs 3.9 by direct transitions. With only the radiative loss of a perfect absorber with that gap, a film's efficiency would be 7.6%."]}, "run_times": {"this_property": ["HSE06 single point with band energies (12 atoms, 30 k-points, bands at 7 k-points): 20 s on 16 vCPUs (Intel Xeon).", "r²SCAN+rVV10 single point with independent-particle optics (12 atoms, 64 k-points, 104 bands, k·p interpolation between the k-points): 99 s on 4 vCPUs (Intel Xeon).", "r²SCAN+rVV10 single point with independent-particle optics (12 atoms, 64 k-points, 1 k-point for the optics, 23 empty bands): 55 s on 4 vCPUs (Intel Xeon).", "Together these used 16 vCPU-minutes."]}}